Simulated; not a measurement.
{"formula": "Rb2Bi2(SeO3)3F2", "space_group": "Cm", "property": "band gap under pressure", "method": {"name": "r²SCAN, from cells of slightly less and more volume with the shape and atoms relaxed, at 0 K", "program": "dft", "known_error": "In our tests of r²SCAN on nine mostly stiff crystals without moments, the gap's dE/d ln V was on average 1.0 eV from the measured one and its dE/dP 7 meV per GPa, though a soft crystal's error per GPa can be many times that."}, "notes": ["The slopes leave out spin–orbit coupling, which can change them.", "The remaining notes are on the crystal's structure and ground state.", "With spin–orbit coupling a gap in r²SCAN is usually too narrow, so it needn't be nearer the real one than the gap without."], "values": {"gap_slope_with_pressure_meV_per_GPa": 80.5, "gap_slope_with_log_volume_eV": -3.2, "least_direct_gap_slope_with_log_volume_eV": -2.68, "hydrostatic_bulk_modulus_GPa": 39.7}, "structure": {"cell": {"a": 13.189, "b": 5.971, "c": 7.719, "beta": 92.91}, "sites": [["Rb", "2a", 0, 0, 0], ["Rb", "2a", 0.4246, 0, 0.3419], ["Bi", "2a", 0.1151, 0, 0.5226], ["Bi", "2a", 0.7115, 0, 0.1821], ["Se", "2a", 0.3088, 0, 0.8973], ["Se", "2a", 0.6117, 0, 0.7498], ["Se", "2a", 0.8432, 0, 0.5623], ["O", "2a", 0.1878, 0, 0.8135], ["O", "2a", 0.5843, 0, 0.9635], ["O", "2a", 0.9415, 0, 0.4246], ["O", "4b", 0.0378, 0.2849, 0.6683], ["O", "4b", 0.2723, 0.2842, 0.4775], ["O", "4b", 0.3092, 0.2237, 0.0357], ["F", "4b", 0.0973, 0.2522, 0.2669]], "relaxed_in": "r²SCAN", "starting_structure": "a measured one from the Crystallography Open Database"}, "ground_state": {"method": "r²SCAN", "program": "dft", "energy_above_hull_meV_per_atom": 0, "band_gap_eV": 3.79, "band_gap_with_spin_orbit_eV": 3.1, "magnetic_order": "none"}, "notes_on_the_results": {"notes": ["With 2% less and more volume (steps of 0.02 in ln V), and the shape and atoms relaxed, the pressure changes by +0.86 and −0.73 GPa, which is a bulk modulus of 39.7 GPa. Each 1% of volume changes a by 0.47%, b by 0.24% and c by 0.30%, and the angles too.", "The r²SCAN gap changes by +69 meV when squeezed and by −59 meV when stretched, so dE/d ln V is −3.20 eV and dE/dP is 80.5 meV per GPa.", "The least direct gap changes by +57 meV when squeezed and by −50 meV when stretched, so its dE/d ln V is −2.68 eV and its dE/dP is 67.5 meV per GPa.", "The remaining notes are on the crystal's structure and ground state.", "Without spin–orbit coupling, a wide gap in r²SCAN of an oxide of Bi is typically within about 10% of the measured edge of absorption."]}, "run_times": {"this_property": ["r²SCAN relaxation in a fixed cell, 7 runs (18 atoms, 162 k-points): from 49 s (6 steps) to 1.9 min (8 steps) on 16 vCPUs (AMD EPYC), summing to 9.2 min.", "r²SCAN single point with band energies, 3 runs (18 atoms, 36 k-points, bands at 43 k-points): 12 to 13 s each on 16 vCPUs (AMD EPYC), summing to 38 s.", "Together these used 2.6 vCPU-hours."]}}